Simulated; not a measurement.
{"title": "Diffusion of Pd through Ru₂Al₃, by Al vacancies", "series": ["Guests in Ru₂Al₃, on the Al site", "Pd in intermetallic compounds, on a host atom's site"], "method": "Plane-wave PAW DFT in our DFT code, in a neutral periodic cell of the ideal crystal, of fixed size, at 0 K, with no zero-point energy or spin–orbit coupling. The learned potential PET-MAD-S 1.6 proposed starting structures, and gives none of the values. r²SCAN relaxed them with quicker settings: a 2×2×2 k-mesh, a smearing of 0.2 eV, coarser grids, larger cores for a host's late metals, and plane waves that fade out around 390 eV. r²SCAN's energies are single points at those structures, on a 5×5×5 mesh (interpolated from a coarser one) with that cutoff at 450 eV and a search for lower electronic and magnetic states, and are extrapolated from a smearing of 0.1 eV to none. PBEsol, RPBE and optB86b-vdW gave single points on the coarse mesh, with spin only where r²SCAN has moments and with those structures stretched to each one's own lattice, and take r²SCAN's correction for the mesh.", "search": "The potential found 31 forms and tried 96 paths between them. r²SCAN then made 26 relaxations, screened the saddles that could matter by single points, and made 6 climbing-image elastic bands, from bent starts. No saddle's vibrations were calculated. The search allows one vacancy, within 5.0 Å of the guest, and at most one host atom on a wrong site, so it leaves out clusters of vacancies. This is diffusion through the perfect lattice, while in a real film grain boundaries are often much faster.", "definitions": "The migration barrier is the highest saddle of the lowest path found on which the guest can travel without end, over the defect's lowest form. The pair has to travel as a whole, so the vacancy must also get round the guest, or leave it and come back. A binding energy is positive where the two attract. The activation energies are the highest saddle over the lone guest on its site, with and without the cost of making the vacancy, and hold at low temperature while few guests are paired. But where a vacancy costs less than the binding energy, most guests on these sites are paired in equilibrium, so the one with equilibrium vacancies counts from the pair, and equals the migration barrier. Clusters aren't allowed for. A guest that prefers another sort of site has to pay that difference too. A removed host atom goes to a reservoir at either of two limits. Each is where the host meets that pure element (hexagonal close-packed Ru; face-centred cubic Al) or, if that comes first, where the other element's vacancies cost nothing. Each method has its own limits, which are named as in r²SCAN. These are outer bounds, which ignore antisites, the host's other compounds and any that the guest would form. A relaxation volume is by how much the defect would swell the crystal at a fixed shape (which the bulk modulus also assumes), and directions are on the conventional cell's three axes.", "known_errors": "Against measurements, the main method's activation energies with equilibrium vacancies, taken at a pure element's chemical potential or midway between the two and not at these records' narrower limits, were 51% off on average (2.25 eV, and at worst 101% too high, for Mo in MoSi₂) for 10 cases in TiC, ZrC, NbC, NiAl, MoSi₂, TiSi₂, CoSi₂ and TiN, and 9 were too high. That misses our mark for the values. The other functionals erred alike. The cell's size and the search's limits explain a part. The rest, which wasn't tested, is probably that real samples are off stoichiometry, and diffuse by clusters of defects or along boundaries. So diffusion in a real film may be many decades faster. The barrier wasn't checked apart from the other terms. In tests, a final mesh 1.6 times as dense moved 9 barriers by 0.01 eV on average (0.4% of their size, and 0.03 eV at most), and 21 vacancies' formation energies by 0.03 eV on average (1.4% of their size, and 0.13 eV at most). Cells of twice the size moved 14 barriers by 0.09 eV on average (3.0% of their size, and 0.39 eV at most), and 12 vacancies' formation energies by 0.07 eV on average (2.3% of their size, and 0.29 eV at most). VASP in our DFT code's place moved 7 barriers by 0.01 eV on average (0.3% of their size, and 0.02 eV at most), and 4 vacancies' formation energies by 0.01 eV on average (0.3% of their size, and 0.02 eV at most). The search can miss a lower path or form. Of 53 routes that a test searched again, twice as hard and with other potentials, 4 ended with a saddle or a resting form over 0.1 eV lower, and 2 with one that much higher, by up to 23% of the barrier. Binding energies are less sure in proportion. The denser mesh moved 7 of them by 0.03 eV on average (9% of their size, and 0.06 eV at most), and the larger cells moved 10 by 0.04 eV (10%, and 0.14 eV at most).", "doubts": ["Some of these results are doubtful; see the notes after them."], "host": {"name": "Ru₂Al₃", "structure": "Os₂Al₃ type", "space_group": "I4/mmm (139)", "r²SCAN lattice constants, Å": [3.077, 3.077, 14.287], "r²SCAN bulk modulus, GPa": 194, "supercell": "125 sites, at least 13.01 Å from their images", "formation energy, eV per atom": {"r²SCAN": -0.77, "PBEsol": -0.67, "RPBE": -0.67, "optB86b-vdW": -0.67}, "r²SCAN mean Bader charges, e": {"Ru": -2.96, "Al": 1.98}, "r²SCAN chemical potentials, in eV from the pure elements'": {"Ru-rich": {"Ru": 0.0, "Al": -1.28}, "Al-rich": {"Ru": -1.91, "Al": 0.0}}}, "values": {"migration barrier, eV": {"r²SCAN": 1.44, "PBEsol": 1.33, "RPBE": 1.24, "optB86b-vdW": 1.23}, "vacancy's formation energy, eV": {"against pure Al": {"r²SCAN": 3.28, "PBEsol": 3.15, "RPBE": 2.89, "optB86b-vdW": 2.98}, "Ru-rich": {"r²SCAN": 2.0, "PBEsol": 2.03, "RPBE": 1.77, "optB86b-vdW": 1.87}, "Al-rich": {"r²SCAN": 3.28, "PBEsol": 3.15, "RPBE": 2.89, "optB86b-vdW": 2.98}}, "activation energy with equilibrium vacancies, eV": {"Ru-rich": {"r²SCAN": 2.86, "PBEsol": 2.82, "RPBE": 2.52, "optB86b-vdW": 2.63}, "Al-rich": {"r²SCAN": 4.14, "PBEsol": 3.94, "RPBE": 3.64, "optB86b-vdW": 3.74}}, "binding energy of the lowest pair, eV": {"r²SCAN": 0.58, "PBEsol": 0.54, "RPBE": 0.5, "optB86b-vdW": 0.47}, "activation energy at a fixed concentration of vacancies, eV": {"r²SCAN": 0.86, "PBEsol": 0.79, "RPBE": 0.74, "optB86b-vdW": 0.76}, "the path's highest hop that moves the guest": {"in which": "the guest moves 1.39 Å", "its top over the lowest pair, eV": {"r²SCAN": 0.51, "PBEsol": 0.51, "RPBE": 0.42, "optB86b-vdW": 0.42}}, "directions": "That barrier is for travel within the (0 0 1) plane or any equivalent. A vacancy that goes further than 5.0 Å from the guest wasn't tried, and might open more directions at that barrier.", "migration barrier in all three dimensions (an upper bound), eV": {"r²SCAN": 3.05, "PBEsol": 2.94, "RPBE": 2.74, "optB86b-vdW": 2.75}, "agreement": "r²SCAN, PBEsol, RPBE and optB86b-vdW put the migration barrier from 1.23 to 1.44 eV, a spread of 15% of r²SCAN's value."}, "rates": {"about": "Each is log₁₀ of a rate in s⁻¹, as ν exp(−E/kT) with that functional's energy. ν is 5.3 THz, the frequency in a sine-shaped well of the limiting hop's r²SCAN height, length and mass. That leaves out the entropy and the number of equivalent hops, which can add two or more decades, and an error of 0.1 eV is 0.75 decades at 400 °C.", "one pair's passages over the highest saddle": {"100 °C": {"r²SCAN": -6.7, "PBEsol": -5.2, "RPBE": -4.1, "optB86b-vdW": -3.9}, "400 °C": {"r²SCAN": 2.0, "PBEsol": 2.8, "RPBE": 3.4, "optB86b-vdW": 3.5}, "800 °C": {"r²SCAN": 6.0, "PBEsol": 6.5, "RPBE": 6.9, "optB86b-vdW": 6.9}}}, "the lowest form, in r²SCAN": {"form": "The guest is on a site of Ru, 0.17 Å from its centre. Empty or shared site: Al (2.6 Å from the guest). An atom of Ru (2.8 Å from the guest) stands on a site of Al.", "guest's nearest atoms' distances, Å": {"Al": [2.58, 2.59, 2.59, 2.63, 2.64, 2.64, 2.65], "Ru": [2.77, 2.87, 2.98, 2.98, 3.06, 3.06]}, "guest's Bader charge, e": -1.56, "guest's Bader volume, Å³": 20.6, "guest's moment, μB": 0.01, "relaxation volume, Å³": -6.2, "atoms around the guest (x y z from it, Å)": "Al -1.50 1.50 -1.47; Al 1.51 1.55 -1.42; Al -1.55 -1.51 -1.42; Al 1.59 -1.59 1.38; Al -1.59 -1.59 1.39; Al 1.59 1.59 1.39; Al -1.59 1.59 1.40; Ru 0.21 -0.21 -2.75; Ru -0.01 0.01 2.87; Ru 0.05 -2.97 -0.20; Ru 2.97 -0.05 -0.20; Ru -0.01 3.05 -0.16; Ru -3.05 0.01 -0.16"}, "the highest saddle, in r²SCAN": {"on a hop in which": "an atom of Al moves 2.5 Å", "that atom's nearest atoms' distances, Å": {"Pd": [2.45], "Ru": [2.47, 2.48, 3.09, 3.1, 3.1], "Al": [2.58, 2.59, 2.6, 3.12]}, "guest's nearest atoms' distances, Å": {"Al": [2.45, 2.49, 2.55, 2.63, 2.8, 3.02, 3.05, 3.14], "Ru": [2.67, 2.69, 2.75, 2.75, 2.84]}, "guest's Bader charge, e": -1.51, "guest's Bader volume, Å³": 19.8, "guest's moment, μB": 0.0, "relaxation volume, Å³": -4.3, "atoms around the guest (x y z from it, Å)": "Al -0.69 2.29 -0.54; Al -1.38 -1.49 -1.44; Al 1.57 -1.43 -1.40; Al 1.62 1.52 -1.41; Ru -1.44 -1.53 1.63; Ru 1.56 1.62 1.49; Ru -1.44 1.59 1.72; Ru 1.65 -1.52 1.59; Al -2.79 0.11 0.23; Ru 0.09 0.06 -2.84; Al 0.10 -3.00 0.29; Al 0.13 0.02 3.05; Al 3.13 0.04 0.28"}, "path": {"about": "Energies here are r²SCAN's with the quicker settings, over form A, which is the lowest with the final ones. These hops can be repeated without end, and each round advances the guest by 1.54 Å along [0 1 0] on average.", "forms": {"A": {"energy, eV": 0.0, "form": "The guest is on a site of Ru, 0.17 Å from its centre. Empty or shared site: Al (2.6 Å from the guest). An atom of Ru (2.8 Å from the guest) stands on a site of Al."}, "B": {"energy, eV": 0.44, "form": "The guest is on a site of Al, 0.66 Å from its centre. Empty site: Al (2.0 Å from the guest)."}, "C": {"energy, eV": 0.51, "form": "The guest is on a site of Al, 0.24 Å from its centre. Empty site: Al (3.1 Å from the guest)."}}, "hops": [{"from": "B", "to": "C", "in which": "an atom of Al moves 2.5 Å", "top, eV": 1.43}, {"from": "C", "to": "B", "in which": "an atom of Al moves 2.5 Å", "top, eV": 1.43}, {"from": "B", "to": "B", "in which": "the guest moves 1.39 Å", "top, eV": 0.52}]}, "notes_on_the_results": {"doubts": ["A host atom's hop limits the path, and atoms can take wrong sites well under its top. Cycles with two host atoms on wrong sites weren't tried, so the barrier is an upper bound.", "The host's atoms are arranged otherwise in the lowest pair than round the lone vacancy. The other methods take r²SCAN's choice for each, which may itself make their binding energies differ."]}, "run_times": ["r²SCAN relaxation of the perfect supercell, in our DFT code (125 atoms): 48 s on 16 vCPUs (AMD EPYC).", "r²SCAN single points at the full cutoff, on the fine mesh with a search for lower electronic states, and on the coarse mesh, in our DFT code, 10 runs (124 to 125 atoms): 29 to 52 s each on one H100.", "single points in PBEsol, RPBE, optB86b-vdW, in our DFT code, 4 runs (124 to 125 atoms): 12 to 95 s each on one H100.", "relaxations of a reference crystal or molecule in each functional, in our DFT code, 8 runs (1 to 5 atoms): 5 to 53 s each on 8 vCPUs (AMD EPYC, Intel Xeon).", "a search for forms and paths with the learned potential PET-MAD-S 1.6, which only proposes structures (124 atoms): 919 s on 8 vCPUs (Intel Xeon).", "a stretch of the search for the lowest path, which is many r²SCAN relaxations and elastic bands, in our DFT code (124 atoms): 140 s on one H100.", "a search for single sites' forms with the learned potential PET-MAD-S 1.6, which only proposes structures, 2 runs (124 to 125 atoms): 116 to 643 s each on 4 vCPUs (AMD EPYC).", "r²SCAN relaxations of one site, in our DFT code, 2 runs (124 to 125 atoms): 108 to 258 s each on 8 vCPUs (AMD EPYC, AMD EPYC 9755)."]}